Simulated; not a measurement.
{"conductor": "TiN (rock salt)", "boundary": "Σ59 (553)[1-10] symmetric tilt boundary", "disorientation_deg": 46.0, "series": ["The resistance of grain boundaries in TiN (rock salt): symmetric tilt about [1-10]", "The resistance of the Σ59 (553)[1-10] symmetric tilt boundary in cubic conductors"], "method": "Landauer transmission at zero bias between two semi-infinite perfect crystals, from plane-wave PAW DFT in our DFT code, in r²SCAN, PBEsol and LAK (the meta-GGA of Lebeda, Aschebrock and Kümmel), all on one structure. The junction's potential comes from a slab of 348 atoms, with about 15 Å or more of each crystal, k-points that span 57 Å or more, Fermi–Dirac occupations at 300 K and no search for lower electronic states. Each crystal's potential comes from a bulk run of its own. The plane waves fade out smoothly around 510 eV in r²SCAN, 480 eV in PBEsol and 570 eV in LAK. The conductance per area, G, is averaged over the electrons' energies at 300 K, with the atoms at rest, and is summed over 195 inequivalent k-points in r²SCAN, which the program refined. With G₁ and G₂ the perfect crystals' ballistic conductances, the specific resistance is 1/G − (1/G₁ + 1/G₂)/2, a formula that takes the arriving electrons' directions to be randomised. 1 fΩ m² is 10⁻¹⁵ Ω m². In r²SCAN, PBEsol and LAK we left out the program's second self-consistent run, at 300 K and on refined k-points.", "structure_found_by": "The clean boundary is flat, ordered and at 0 K. 2,275 trials on interatomic potentials, ranked by the learned potential PET-MAD, proposed its forms, at the crystal's own composition. r²SCAN relaxed the best in a periodic bicrystal, whose boundaries are about 13 Å apart, and this is the lowest that ended soundly, or the simplest that ties with it. It was then set between two perfect crystals at r²SCAN's lattice, which were held at the offset of that bicrystal's grains, and r²SCAN relaxed the 19 Å between them again, in a slab with about 7 Å or more of each.", "tests": "On 15 ordered grain boundaries in 11 conductors, 25 Å of each crystal in the slab changed the resistance by at most 0.5%. Relaxing a region about 10 Å thicker around each of those boundaries changed its resistance by at most 2%. As a second code, SIESTA with TBtrans repeated 200 of our smaller ordered boundaries in PBEsol, on the same structures and by the same formula. Of those, 95 had a guest, and 183 were drawn at random. It gave no result on 2 more. Our DFT code's whole resistance differed from SIESTA's by a median 1.3%, and by at most 20%.", "lab_check": "We found no usable measurement of the resistance of a boundary or fault in such a compound. On elemental metals' clean boundaries this method missed its lab check, as in earlier studies, since real polycrystals resisted up to several times as much.", "doubts": ["Some of these results are doubtful; see the notes after them."], "results": {"r²SCAN": {"specific_resistance_fOhm_m2": 1.15, "conductance_per_fOhm_m2": 0.5224, "perfect_crystal's_ballistic_conductance_per_fOhm_m2": 1.31, "percent_of_channels_reflected": 60.0, "program's_estimate_of_the_k_sum's_error_in_the_conductance_percent": 0.6}, "PBEsol": {"specific_resistance_fOhm_m2": 1.14, "conductance_per_fOhm_m2": 0.5254, "perfect_crystal's_ballistic_conductance_per_fOhm_m2": 1.31, "percent_of_channels_reflected": 59.7, "program's_estimate_of_the_k_sum's_error_in_the_conductance_percent": 0.6}, "LAK": {"specific_resistance_fOhm_m2": 1.14, "conductance_per_fOhm_m2": 0.5252, "perfect_crystal's_ballistic_conductance_per_fOhm_m2": 1.31, "percent_of_channels_reflected": 59.9, "program's_estimate_of_the_k_sum's_error_in_the_conductance_percent": 0.5}}, "range_across_methods_as_percent_of_their_mean": 1.0, "resistivity_that_one_such_boundary_across_a_line_every_10_nm_would_add_uOhm_cm": {"r²SCAN": 11.5, "PBEsol": 11.4, "LAK": 11.4}, "copper_calculated_likewise": {"boundary": "Σ5 (210)[001] symmetric tilt boundary", "specific_resistance_fOhm_m2": {"r²SCAN": 0.142, "PBEsol": 0.14, "LAK": 0.146}, "this_boundary's_over_that": {"r²SCAN": 8.1, "PBEsol": 8.1, "LAK": 7.8}}, "the_boundary": {"about": "In r²SCAN, for the clean boundary in the periodic bicrystal. A bond joins unlike atoms within 2.64 Å. An atom is disturbed if its neighbours lie, as a root mean square, over a tenth of the shortest bond from their places in either grain.", "lattice_constants_A": [4.232, 4.232, 4.232], "energy_J_m2": 2.478, "excess_volume_A3_per_A2": 0.52, "repeat's_area_A2": 68.8, "the_boundary's_plane_is": "no mirror or glide plane", "disturbed_atoms_per_nm2": 61.1, "net_bonds_missing_per_nm2": 17.4, "shortest_distances_A": {"bicrystal": {"N–N": 2.49, "N–Ti": 1.94, "Ti–Ti": 2.71}, "bulk": {"N–N": 2.99, "N–Ti": 2.12, "Ti–Ti": 2.99}}}, "its_electrons": {"method": "r²SCAN", "percent_reflected_at_0.15_eV_below_the_Fermi_level_at_it_and_0.15_eV_above": [60, 60, 60], "least_and_most_Bader_charge_e": {"between_the_crystals": {"N": [-1.91, -1.66], "Ti": [1.43, 1.89]}, "in_the_lower_crystal": {"Ti": 1.83, "N": -1.83}}}, "structure": {"repeat_in_the_plane_A": [[5.9852, 0.0, 0.0], [1.4963, 11.4933, 0.0]], "lower_crystal": {"fills_the_heights_below_A": 3.377, "vectors_A": [[-2.9926, 0.0, 0.0], [1.4963, -11.4933, 0.0], [-1.4963, 2.5324, 0.551]], "atoms_A": [["Ti", 2.993, 5.171, 2.688], ["N", 2.993, 4.392, 6.27]]}, "atoms_between_A": [["N", 5.984, 3.223, 3.51], ["N", 2.994, 3.222, 3.512], ["Ti", 5.986, 10.244, 3.779], ["Ti", 2.993, 10.243, 3.772], ["N", 4.489, 5.747, 4.06], ["N", 1.497, 5.747, 4.059], ["Ti", 2.991, 1.274, 4.339], ["Ti", 5.987, 1.278, 4.337], ["N", 2.993, 8.28, 4.603], ["N", 5.986, 8.28, 4.603], ["Ti", 1.496, 3.792, 4.895], ["Ti", 4.49, 3.794, 4.902], ["N", 1.493, 10.826, 5.167], ["N", 4.493, 10.828, 5.165], ["Ti", 5.986, 6.313, 5.433], ["Ti", 2.992, 6.307, 5.434], ["N", 4.489, 1.864, 5.74], ["N", 1.497, 1.864, 5.745], ["Ti", 4.488, 8.882, 5.955], ["Ti", 1.498, 8.87, 5.96], ["N", 2.995, 4.379, 6.286], ["N", 5.984, 4.377, 6.287], ["Ti", 5.985, 11.426, 6.57], ["Ti", 2.993, 11.411, 6.531], ["N", 4.49, 6.906, 6.789], ["N", 1.496, 6.907, 6.787], ["Ti", 2.989, 2.466, 7.138], ["Ti", 5.991, 2.458, 7.143], ["N", 2.992, 9.476, 7.335], ["N", 5.986, 9.471, 7.334], ["Ti", 1.497, 4.954, 7.656], ["Ti", 4.49, 4.948, 7.677], ["N", 3.008, 0.526, 7.931], ["N", 5.97, 0.529, 7.931], ["Ti", 5.987, 7.515, 8.129], ["Ti", 2.992, 7.509, 8.125], ["N", 1.497, 3.042, 8.55], ["N", 4.489, 3.04, 8.557], ["Ti", 1.498, 10.093, 8.72], ["Ti", 4.488, 10.077, 8.73], ["N", 5.987, 5.532, 9.031], ["N", 2.992, 5.532, 9.031], ["Ti", 1.497, 1.029, 9.283], ["Ti", 4.489, 1.109, 9.407], ["N", 4.489, 8.088, 9.449], ["N", 1.497, 8.076, 9.454], ["Ti", 3.032, 3.611, 10.026], ["Ti", 5.945, 3.611, 10.03], ["N", 5.988, 10.636, 10.158], ["N", 2.992, 10.631, 10.158], ["Ti", 4.488, 6.175, 10.378], ["Ti", 1.497, 6.086, 10.404], ["Ti", 2.989, 8.681, 10.666], ["Ti", 5.99, 8.683, 10.673], ["N", 6.045, 1.654, 10.717], ["N", 2.935, 1.653, 10.716], ["N", 4.49, 4.32, 11.356], ["N", 1.497, 4.227, 11.45], ["Ti", 4.515, 11.276, 11.56], ["Ti", 1.471, 11.277, 11.561], ["N", 2.987, 6.829, 11.617], ["N", 5.992, 6.832, 11.618], ["Ti", 1.499, 2.176, 11.949], ["Ti", 1.499, 7.584, 12.862], ["Ti", 4.487, 7.584, 12.862], ["N", 1.497, 0.379, 12.854], ["Ti", 2.987, 5.038, 12.869], ["Ti", 5.992, 5.044, 12.873], ["N", 4.49, 0.421, 12.901], ["N", 4.493, 9.462, 13.49], ["N", 1.493, 9.462, 13.5], ["Ti", 4.486, 2.264, 13.799], ["N", 5.98, 6.925, 14.107], ["N", 2.999, 6.925, 14.108], ["Ti", 4.47, 11.322, 14.261], ["Ti", 1.517, 11.329, 14.263], ["N", 4.488, 4.33, 14.299], ["N", 1.496, 4.444, 14.399], ["Ti", 2.996, 8.917, 14.842], ["Ti", 5.982, 8.905, 14.852], ["N", 5.924, 1.821, 15.036], ["N", 3.055, 1.821, 15.038], ["Ti", 4.489, 6.238, 15.32], ["Ti", 1.496, 6.34, 15.355], ["N", 2.994, 10.822, 15.662], ["N", 5.985, 10.815, 15.665], ["Ti", 2.951, 3.776, 15.709], ["Ti", 6.024, 3.769, 15.709], ["N", 4.489, 8.258, 16.224], ["N", 1.497, 8.275, 16.23], ["Ti", 1.496, 1.318, 16.356], ["Ti", 4.49, 1.241, 16.501], ["N", 5.985, 5.709, 16.696], ["N", 2.993, 5.709, 16.696], ["Ti", 1.5, 10.209, 17.015], ["Ti", 4.486, 10.234, 17.026], ["N", 4.49, 3.213, 17.194], ["N", 1.496, 3.214, 17.195], ["Ti", 2.999, 7.686, 17.574], ["Ti", 5.979, 7.687, 17.581], ["N", 2.98, 0.687, 17.814], ["N", 5.998, 0.684, 17.813], ["Ti", 1.496, 5.12, 18.05], ["Ti", 4.489, 5.121, 18.071], ["N", 2.994, 9.633, 18.387], ["N", 5.984, 9.638, 18.385], ["Ti", 2.997, 2.622, 18.615], ["Ti", 5.982, 2.634, 18.622], ["N", 1.497, 7.083, 18.92], ["N", 4.488, 7.083, 18.924], ["Ti", 4.49, 0.088, 19.208], ["Ti", 1.496, 0.111, 19.17], ["N", 5.986, 4.561, 19.452], ["N", 2.991, 4.558, 19.451], ["Ti", 1.495, 9.054, 19.757], ["Ti", 4.49, 9.045, 19.752], ["N", 1.496, 2.043, 20.003], ["N", 4.489, 2.042, 19.998], ["Ti", 2.993, 6.505, 20.285], ["Ti", 5.984, 6.498, 20.284], ["N", 4.485, 10.999, 20.573], ["N", 1.501, 11.001, 20.574], ["Ti", 4.488, 3.975, 20.842], ["Ti", 1.496, 3.974, 20.832], ["N", 5.985, 8.459, 21.124], ["N", 2.992, 8.459, 21.124], ["Ti", 5.981, 1.454, 21.386], ["Ti", 2.995, 1.458, 21.387], ["N", 1.496, 5.926, 21.667], ["N", 4.488, 5.927, 21.668], ["Ti", 2.992, 10.414, 21.963], ["Ti", 5.984, 10.414, 21.969]], "upper_crystal": {"fills_the_heights_above_A": 22.079, "vectors_A": [[2.9926, 0.0, 0.0], [-1.4963, 11.4933, 0.0], [1.4963, -2.5324, 0.551]], "atoms_A": [["Ti", 4.489, 6.322, 15.329], ["N", 4.489, 7.102, 18.911]]}}, "notes_on_the_results": {"doubts": ["In the transmission's longer slab r²SCAN leaves a force of 0.23 eV/Å on a relaxed atom."]}, "run_times": ["r²SCAN relaxation between two leads, in our DFT code (232 atoms): 34 s on one H100.", "r²SCAN transmission in our DFT code (348 atoms): 397 s on one H100.", "PBEsol transmission in our DFT code (348 atoms): 361 s on one H100.", "LAK transmission in our DFT code (348 atoms): 297 s on one H100."]}